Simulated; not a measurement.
{"formula": "KMnO2", "space_group": "P2_1/m", "property": "effective masses", "method": {"name": "r²SCAN+U without spin–orbit coupling or phonons, as the bare bands' conductivity masses, averaged over each edge's carriers at 300 K", "program": "The DFT code and BoltzTraP2 26.3.1"}, "notes": ["A carrier's mass is the harmonic mean over directions.", "The distance to the next band is the least at one k-point, among the states within 0.1 eV of the edge.", "A density-of-states mass is that of one band with both spins which would hold as many carriers.", "The moments are held in their order, which a real crystal may have lost at 300 K. Another order, even of nearly the same energy, can halve or double a heavy mass.", "Values are capped at 50 mₑ. A heavier mass is only rough, and the interpolation's noise can make it far too light.", "These masses can depend strongly on the U, and with the same U two codes differed by a quarter in one of our tests. Real carriers in such a crystal may hop as small polarons, which are left out.", "Coordinates of k are in the reciprocal axes of the conventional cell.", "The remaining notes are on the crystal's structure and ground state.", "In our tests on oxides, the gap in r²SCAN with a U missed measured ones by 0.5 eV on average, and was about as often too wide as too narrow.", "r²SCAN+U can choose the wrong magnetic order, or give one to a crystal that really has none."], "caution": "Some of these results are doubtful; see the notes after them.", "values": {"electron_mass_mₑ": 2.0, "electron_masses_by_direction_mₑ": {"along b": 0.79, "at 16° from the normal to the bc plane": 5.7, "at 16° from c": 22}, "electron_density_of_states_mass_mₑ": 2.7, "effective_density_of_conduction_states_at_300_K_per_cm3": 1.1e+20, "conduction_bottom_at": "zone-boundary point k = (0.5, 0, 0)", "distance_to_the_next_conduction_band_of_its_spin_eV": 0.04, "distance_to_the_conduction_bottom_of_the_other_spin_eV": 0.02, "hole_mass_mₑ": 22, "hole_masses_by_direction_mₑ": {"along b": 8.2, "along c": "over 50", "normal to the bc plane": "over 50"}, "hole_density_of_states_mass_mₑ": 12, "effective_density_of_valence_states_at_300_K_per_cm3": 9.9e+20, "valence_top_at": "zone-boundary point k = (0, 0, 0.5)", "distance_to_the_next_valence_band_of_its_spin_eV": 0.0, "distance_to_the_valence_top_of_the_other_spin_eV": 0.05}, "structure": {"cell": {"a": 6.239, "b": 11.32, "c": 10.107, "beta": 94.68}, "sites": [["K", "2e", 0.0767, 0.25, 0.178], ["K", "2e", 0.8325, 0.25, 0.5758], ["K", "4f", 0.0636, 0.6054, 0.1166], ["K", "4f", 0.1874, 0.0361, 0.4137], ["Mn", "2e", 0.3588, 0.25, 0.7201], ["Mn", "2e", 0.6214, 0.25, 0.272], ["Mn", "4f", 0.3637, 0.001, 0.7303], ["Mn", "4f", 0.4857, 0.1251, 0.0108], ["O", "2e", 0.2955, 0.25, 0.9452], ["O", "2e", 0.687, 0.25, 0.0547], ["O", "4f", 0.1646, 0.1213, 0.6691], ["O", "4f", 0.1921, 0.6276, 0.6587], ["O", "4f", 0.3078, 0.5018, 0.9424], ["O", "4f", 0.4235, 0.1222, 0.2289], ["O", "4f", 0.4318, 0.6263, 0.2666]], "relaxed_in": "r²SCAN+U (U = 1.7 eV on Mn)", "starting_structure": "a calculated one from the Materials Project"}, "ground_state": {"method": "r²SCAN+U", "program": "dft", "energy_above_hull_meV_per_atom": 0, "magnetic_order": "ferrimagnetic"}, "notes_on_the_results": {"notes": ["Holes, whose edge lies at the zone-boundary point k = (0, 0, 0.5): 8.21 mₑ along b, 72 along c and 350 normal to the bc plane, with a harmonic mean of 21.7. Their density-of-states mass, that of one band with both spins which would hold as many carriers as all their valleys do, is 11.6 mₑ. At the edge's own wavevector, the next band of its spin lies 0.06 eV lower. Among the states within 0.1 eV of the edge, that vertical distance falls to zero. The other spin's edge lies about 0.05 eV lower.", "HSE06 puts the conduction bottom at Γ, so the electrons' masses may differ from these.", "HSE06 puts the valence top at Γ, so the holes' masses may differ from these.", "The remaining notes are on the crystal's structure and ground state.", "Its opposed Mn moments are equal, as in an antiferromagnet, and it counts as ferrimagnetic only because no symmetry relates their sites.", "In its magnetic order, a distortion shifts atoms by up to 0.02 Å, which is averaged out in the structure that is given."], "on_the_method": {"known_error": "We have no test on magnets or on bands as narrow as its holes', whose masses depend strongly on the functional and the U, and whose real carriers often hop as small polarons."}}, "run_times": {"this_property": ["r²SCAN+U single point with band energies, 10 runs (48 atoms, 60 k-points, spin-polarised): from 2.2 min (bands at 2 k-points) to 13 min (bands at 160 k-points) on 16 vCPUs (Intel Xeon), summing to 82 min.", "BoltzTraP2, band interpolation and Boltzmann transport (48 atoms, 29 bands, 499 irreducible k-points): 16 s on 4 vCPUs (AMD EPYC).", "Together these used 22 vCPU-hours."]}}